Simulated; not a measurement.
{"formula": "LaPdPtAl", "space_group": "P-6m2", "property": "optical response and colour of a metal", "method": {"name": "r²SCAN", "program": "dft", "known_error": "In our tests on 21 metals, its reflectance near 633 nm missed the measured one by 4 percentage points in the median, but by 19 to 28 in copper, TiN and AuAl₂, and in an earlier test by 38 in VN."}, "notes": ["The spectrum is that of independent particles, without local fields or spin–orbit coupling. The free electrons' damping isn't calculated, but taken as 0.1 eV. The transitions between bands are smeared by 0.1 eV, and their lifetimes, which would smooth peaks and dips, are left out.", "A reflectance is a flat surface's at normal incidence, and the colour is that of its mirror reflection in daylight. They and ε are means over polarisations. The film is free-standing and has that mean ε, and the sunlight is AM1.5G. The sphere is far smaller than the wavelength, and a value for a range is a mean over photon energy. The dip is the lowest clear local minimum from 390 to 750 nm, and its place is only rough.", "r²SCAN misplaces the f levels of La, so the transitions from or to them are unreliable.", "The lowest plasmon is taken as the first energy at which ε₁ rises through zero with an ε₂ under 2, or under 5 if that zero is sharp. The strongest peak of energy loss can lie far higher. Over 8 eV ε₁ often grazes zero, so the plasmon can be many eV wide, and another zero could have counted. Its energy hasn't been tested against measurement."], "structure": {"cell": {"a": 4.379, "c": 10.003}, "sites": [["La", "1a", 0, 0, 0], ["La", "1d", "1/3", "2/3", 0.5], ["Pd", "2g", 0, 0, 0.3222], ["Pt", "2h", "1/3", "2/3", 0.1915], ["Al", "2i", "2/3", "1/3", 0.2443]], "relaxed_in": "r²SCAN", "starting_structure": "a calculated one from the Open Quantum Materials Database"}, "values": {"unscreened_plasma_energy_of_free_electrons_eV": 4.47, "least_unscreened_plasma_energy_over_polarisations_eV": 3.66, "polarisation_of_plasmon_and_onset": "across c", "lowest_plasmon_eV": 12.23, "interband_onset_eV": null, "reflectance_percent": {"450 nm": 41, "550 nm": 42, "633 nm": 52, "650 nm": 54}, "permittivity_at_633_nm": {"ε1": -3.6, "ε2": 9.3}, "dip_in_reflectance": {"wavelength_nm": 500, "reflectance_percent": 35}, "interband_ε2": {"0.5 eV": 74, "0.75 eV": 50, "1 eV": 34, "1.25 eV": 24, "1.5 eV": 13, "2 eV": 8.9, "3 eV": 13, "5 eV": 6.7}, "plasmonic_quality_−ε1/ε2_at_633_nm": 0.39, "colour_CIELAB": {"L*": 71, "a*": 9, "b*": 3, "C*": 10}, "sunlight_absorbed_by_an_opaque_piece_percent": 40, "daylight_through_a_10_nm_film_percent": 45, "width_of_hyperbolic_range_eV": 0.0, "absorption_of_a_small_sphere_in_water_um2_per_um3": {"400 to 700 nm": 21, "700 to 1350 nm": 6.2}, "mean_interband_ε2_from_800_to_2500_nm": 36}, "ground_state": {"method": "r²SCAN", "program": "dft", "energy_above_hull_meV_per_atom": 30, "magnetic_order": "none"}, "notes_on_the_results": {"notes": ["The free electrons' plasma energy is 4.47 eV (4.8 across c and 3.7 along c). The plasmon is given for light polarised across c, where the crystal conducts best. That polarisation's ε₁ first rises through zero at 2.37 eV, but with an ε₂ of 7.7 that is too damped to count as a plasmon. The lowest zero that is sharp, or has little loss, is the plasmon at 12.23 eV. By axis, the lowest plasmons are: none under 8 eV (a zero at 2.37 eV is too damped) across c and 6.96 eV (a zero at 2.02 eV is too damped) along c.", "Up to 8 eV, the mean ε₂ of the transitions between bands has local peaks of 13 at 2.9 eV and 4.7 at 7.4 eV. For light polarised across c, the ε₂ of the transitions between bands is already over 1 at 0.3 eV, the lowest energy that is looked at, so no onset is given. A clear window, in which it stays under 1 just above the plasmon, is looked for only where the plasmon lies under 5 eV.", "At 633 nm, by axis, ε is −5.2 + 8.8i across c and −0.57 + 10i along c. Depending on the polarisation, it reflects 56% across c and 44% along c, a contrast of 12 points.", "Between 0.5 and 5 eV, a small sphere of it in water absorbs with its most prominent peak at 2.30 eV, where its cross-section for each volume is 26 μm² per μm³ and ε is −1.5 + 7.7i for the polarisation that absorbs most. By 5 eV that cross-section has risen further, to 60. The sphere's plasmon needs ε₁ near −3.5 and a small ε₂.", "From 2.92 eV to 3.65 eV, ε₁ is negative for one polarisation and positive for another, and that is the widest of several such stretches. But to count as hyperbolic it has to be larger in size than ε₂ in both, and no such range is 0.05 eV wide. Within that stretch it comes nearest at 3.16 eV, where ε is −1.4 + 11i across c and 3.6 + 12i along c."]}, "run_times": {"this_property": ["r²SCAN single point with independent-particle optics (8 atoms, 500 k-points, 143 bands, k·p interpolation between the k-points): 94 s on 4 vCPUs (AMD EPYC)."]}}